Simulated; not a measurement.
{"formula": "C8H12FeK2N12", "space_group": "R-3", "property": "band gap under pressure", "method": {"name": "r²SCAN+rVV10, from cells of slightly less and more volume with the shape and atoms relaxed, at 0 K", "program": "dft", "known_error": "In our tests of r²SCAN on nine mostly stiff crystals without moments, the gap's dE/d ln V was on average 1.0 eV from the measured one and its dE/dP 7 meV per GPa, though a soft crystal's error per GPa can be many times that."}, "notes": ["The remaining notes are on the crystal's structure and ground state.", "The gap in r²SCAN+rVV10 is typically 20 to 30% too narrow, by our tests."], "structure": {"cell": {"a": 8.243, "c": 20.991}, "sites": [["K", "6c", 0, 0, 0.1787], ["Fe", "3a", 0, 0, 0], ["C", "6c", 0, 0, 0.4119], ["C", "18f", 0.0711, 0.2125, 0.9484], ["N", "18f", 0.0083, 0.5616, 0.4183], ["N", "18f", 0.0316, 0.1749, 0.4127], ["H", "18f", 0.0501, 0.5492, 0.0782], ["H", "18f", 0.0741, 0.8, 0.5956]], "relaxed_in": "r²SCAN+rVV10", "starting_structure": "a calculated one from the Materials Cloud three-dimensional crystals database, as copied in the data set Massive Atomic Diversity"}, "values": {"gap_slope_with_pressure_meV_per_GPa": 50.0, "gap_slope_with_log_volume_eV": -1.01, "least_direct_gap_slope_with_log_volume_eV": -1.07, "hydrostatic_bulk_modulus_GPa": 20.2}, "ground_state": {"method": "r²SCAN+rVV10", "program": "dft", "energy_above_hull_meV_per_atom": 56, "band_gap_eV": 4.5, "magnetic_order": "none"}, "notes_on_the_results": {"notes": ["With 2% less and more volume (steps of 0.02 in ln V), and the shape and atoms relaxed, the pressure changes by +0.43 and −0.38 GPa, which is a bulk modulus of 20.2 GPa. Each 1% of volume changes a by 0.22% and c by 0.56%.", "The r²SCAN+rVV10 gap changes by +19 meV when squeezed and by −21 meV when stretched, so dE/d ln V is −1.01 eV and dE/dP is 50.0 meV per GPa.", "The least direct gap changes by +22 meV when squeezed and by −21 meV when stretched, so its dE/d ln V is −1.07 eV and its dE/dP is 53.0 meV per GPa."]}, "run_times": {"this_property": ["r²SCAN+rVV10 relaxation in a fixed cell, 5 runs (35 atoms, 98 k-points): from 10 s (1 step) to 34 s (8 steps) on 16 vCPUs (AMD EPYC), summing to 1.7 min.", "r²SCAN+rVV10 single point with band energies, 3 runs (35 atoms, 3×3×3 k-mesh, bands at 16 k-points): 7 to 8 s each on 16 vCPUs (AMD EPYC), summing to 22 s.", "Together these used 33 vCPU-minutes."]}}